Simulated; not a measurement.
{"formula": "MoCrNiIr", "space_group": "Pmmm", "property": "plasma frequency and Fermi velocity", "method": {"name": "r²SCAN", "program": "The DFT code and BoltzTraP2 26.3.1", "known_error": "In our tests on 28 metals, its plasma frequencies missed the measured ones by 13% in the median and were mostly too high, most of all in the magnets Fe and FeSn, at 1.7 and 2.6 times the measured."}, "notes": ["BoltzTraP2 interpolated the bands from 629 irreducible k-points. The sums over the Fermi surface are at 300 K, without spin–orbit coupling. The plasma frequency is Drude's, unscreened. All electrons are taken to have one mean free path λ, which isn't calculated. Correlations that make electrons heavier are left out.", "These are the figures of the magnetic order that is given, and can change much with that order.", "The remaining notes are on the crystal's structure and ground state.", "r²SCAN puts the magnetic metals Cr, Fe and Co too low in energy beside many of their compounds, so one that has been made can seem unstable, most of all where that element is among its competing phases.", "r²SCAN can give a metal moments that are too large, or that the real one lacks, and can choose the wrong order."], "values": {"plasma_frequency_eV": 5.3, "rms_fermi_velocity_1e5_m_per_s": 5.36, "resistivity_times_mean_free_path_1e-16_ohm_m2": 9.81, "lowest_plasma_frequency_eV": 4.82, "highest_plasma_frequency_eV": 5.67, "resistivity_times_mean_free_path_along_best_axis_1e-16_ohm_m2": 9.13, "resistivity_times_mean_free_path_along_worst_axis_1e-16_ohm_m2": 11.0, "spin_polarisation_of_current_percent": -17}, "structure": {"cell": {"a": 3.697, "b": 3.705, "c": 3.826}, "sites": [["Mo", "1a", 0, 0, 0], ["Cr", "1f", 0.5, 0.5, 0], ["Ni", "1d", 0.5, 0, 0.5], ["Ir", "1g", 0, 0.5, 0.5]], "relaxed_in": "r²SCAN", "starting_structure": "a calculated one from the Alexandria database"}, "ground_state": {"method": "r²SCAN", "program": "dft", "energy_above_hull_meV_per_atom": 79, "magnetic_order": "ferrimagnetic"}, "notes_on_the_results": {"notes": ["The plasma frequency is 5.67 eV along c, 5.39 along b and 4.82 along a, with a root mean square of 5.30.", "The resistivity times λ is 9.13 × 10⁻¹⁶ Ω m² along c, 9.46 along b and 11.0 along a, with a harmonic mean of 9.81.", "The mean plasma frequency is 3.41 eV for the majority spin and 4.06 eV for the minority spin, which add in squares. In these sums the two spins have 0.21 and 0.28 states per eV and atom, with root-mean-square velocities of 5.23 and 5.45 × 10⁵ m/s. With one relaxation time, the current's spin polarisation is 17%, in favour of the minority spin."]}, "run_times": {"this_property": ["r²SCAN single point with band energies, 3 runs (4 atoms, 4,056 k-points, spin-polarised): from 12 s (bands at 225 k-points) to 34 s (bands at 320 k-points) on 16 vCPUs, summing to 63 s.", "BoltzTraP2, band interpolation and Boltzmann transport, 2 runs (4 atoms, 13 bands): 11 s (225 irreducible k-points) and 14 s (629 irreducible k-points) on 4 vCPUs (AMD EPYC).", "Together these used 18 vCPU-minutes."]}}